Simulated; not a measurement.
{"fragment": "CH3CO", "formula": "C2H3O", "covered_by": "CH3C*, 6 in the cell, or 6.0 a nm²", "face": "Rh(111)", "about": "Part of a network of reactions for the thermal atomic layer deposition of Rh on itself. The slab was cut from the crystal at rev-vdW-DF2's lattice (a = 3.811 Å), and is 6.6 Å thick, with its lowest 50% of atoms held. In rev-vdW-DF2's tests of this slab with Cl, CO and an adatom, a finer k-mesh than the energies' moved an energy of adsorption by up to 0.01 eV (0.6%), a wider cell (where the site was the same) by 0.04 eV (2.1%), and more held layers by 0.06 eV (3.0%), where the percentages are of those energies' mean size. The clean slab has no moment in rev-vdW-DF2, but r²SCAN+rVV10 has a magnetic state that is 3 meV an atom lower, which isn't used.", "method": "Plane-wave PAW DFT in our DFT code. rev-vdW-DF2 made the structures and vibrations, from starts that learned potentials proposed, and r²SCAN+rVV10, optB88-vdW and RPBE are single points on those structures. optB88-vdW is close kin to rev-vdW-DF2, so their agreement shows little. RPBE has no dispersion, so it binds large fragments too weakly, to the slab and to each other. A star marks what is adsorbed. Energies are electronic, with no zero-point energy unless they say so. PET-MAD ran with D3 dispersion. The slab is Rh64, with its lowest 32 atoms held, in a cell of 1.01 nm² by 22.5 Å, with a dipole correction. Its k-mesh is 2×2 shifted for structures and 3×3 shifted for energies, which are extrapolated from a Gaussian smearing of 0.2 eV. Each energy had a search for lower electronic states. rev-vdW-DF2's also tested for a magnet, and the other methods have spin only where it found one. In a bond or a structure the slab's atoms are marked (s) and the layer's (l), and z is from the slab's highest atom under the layer alone. Atoms count as bonded within 1.22 times the sum of their covalent radii plus 0.1 Å, and hollows of different stacking aren't told apart. Wavenumbers are with the slab held still, so by the reduced mass the stretch of a bond to one of its atoms is too low, by up to about half where that atom is much the lighter. The layer is held still too, so the stretch of a heavy atom's bond to one of its light atoms can be several times too low. The layer's copies are spectators, and whatever the equation names is added to them. Every structure has that same count, which stay whole on the slab but are arranged anew, and its energy is taken against the layer alone, as its own search arranged it, which needn't be the lowest way. What is added can squeeze the spectators into the rest of a small cell, which can cost more than on a wide face at this coverage. Only a metal atom that is added, bare or in a complex, may bond to spectators, and not if one of its ligands is their like. Any other bond to one counts as another species, and so as another step. Whether such a layer would form, or last at a process's temperature, isn't tested here.", "the_layer_alone_in_rev-vdW-DF2": {"copies_by_their_bonds": {"C to 3 Rh": 6}}, "known_errors": ["Against 9 binding energies of H, O and small molecules on Ru, Rh and Ir, derived from measurements, the mean absolute error was 0.33 eV (29% of the mean size) in rev-vdW-DF2, 0.49 (43%) in r²SCAN+rVV10, 0.33 (29%) in optB88-vdW and 0.29 (25%) in RPBE. In rev-vdW-DF2, all of them were too strong. RPBE's error is mostly that of NH₃ and two alkanes, which it binds too weakly or not at all. In rev-vdW-DF2, 7 differences between them of over 0.2 eV (0.61 on average) were 25% off, and 100% had the right sign. So rev-vdW-DF2 missed our pass mark (0.2 eV and 25%, with differences under 50% off and 85% right in sign). Trends between faces are barely tested. No measured case had a halogen, a precursor or a large ligand, or was on Mo or a compound.", "That check is of clean faces. Among spectators only two values were checked, water's binding among O on Ru and CO's barrier to burning among O on Rh (with 0.44 of a layer, against the measured 0.5), and the mean absolute error was 0.18 eV (20% of the mean size) in rev-vdW-DF2, 0.33 (37%) in r²SCAN+rVV10, 0.18 (21%) in optB88-vdW and 0.27 (30%) in RPBE. These are too few for a pass.", "A lower arrangement may exist. A fragment that is no step's reactant has seldom had such a start.", "Of 161 random states and tops on covered faces, a search twice as long from another seed found one lower by over 0.1 eV for 29 (18%), by 1.12 eV at most, and only a higher one for 25. It found one for 1 of the 2 that had none.", "In 14 random cases with no spin in the narrower cells, VASP's r²SCAN+rVV10 gave the saddles' heights over their two ends within 0.008 eV of this program's on average (1.0% of their mean size), and 0.04 eV at worst."], "search": "The learned potential PET-MAD relaxed 56 starts, and then 32 changes to the lowest. Another learned potential relaxed the lowest again. DFT relaxed 5 of the proposed structures.", "reaction": "2 CH4(g) + H2O(g) → CH3CO* + 3.5 H2(g)", "its_energy_eV": {"covered": {"rev-vdW-DF2": 1.68, "r²SCAN+rVV10": 1.77, "optB88-vdW": 1.57, "RPBE": 2.99, "range": "1.42 eV, 71% of their mean size (0.20 eV without RPBE)", "signs": "agree"}, "clean": {"rev-vdW-DF2": 1.43, "r²SCAN+rVV10": 1.54, "optB88-vdW": 1.35, "RPBE": 2.34}}, "rise_from_the_clean_face_eV": {"rev-vdW-DF2": 0.25, "r²SCAN+rVV10": 0.24, "optB88-vdW": 0.22, "RPBE": 0.65, "range": "0.43 eV, 126% of their mean size (0.03 eV without RPBE)", "signs": "agree"}, "in_rev-vdW-DF2": {"bonded": "C to 1 Rh; O to 1 Rh", "bonded_on_the_clean_face": "C to 1 Rh; O to 1 Rh", "bonds_to_the_slab_Å": {"C5–Rh(s)": [1.95], "O6–Rh(s)": [2.19]}, "own_bonds_Å": {"C1–H2": 1.1, "C1–H3": 1.1, "C1–H4": 1.1, "C1–C5": 1.51, "C5–O6": 1.26}, "bader_charge_e": -0.29, "bader_charges_e": {"C1": 0.01, "H2": 0.03, "H3": 0.03, "H4": 0.02, "C5": 0.7, "O6": -1.07}, "work_function_eV": {"the_layer_alone": 3.76, "with_it": 3.65}, "wavenumbers_cm-1": "91 107 135 174 243 339 416 580 919 956 1060 1304 1383 1406 1422 2923 2987 3033", "to_the_nearest_spectators_Å": ["H3–H(l) 2.34", "O6–H(l) 2.40", "H3–H(l) 2.53"], "structure_Å": "C1 0.00 0.00 3.01; H2 0.80 -0.70 2.75; H3 -0.84 -0.57 3.44; H4 0.34 0.73 3.76; C5 -0.51 0.72 1.79; O6 -1.21 1.76 1.97; Rh(s) -0.16 0.11 -0.03; Rh(s) -1.50 2.35 -0.11; H(l) -3.07 -1.12 3.01; H(l) 0.30 3.27 3.06; H(l) -0.55 -3.05 3.04"}, "run_times": ["a search for a fragment's layers with the learned potential PET-MAD (124 atoms): 2,012 s on 16 vCPUs (AMD EPYC).", "anneals by molecular dynamics, and relaxations with a learned potential, and not DFT (94 atoms): 91 s on one shared H100.", "relaxations with a learned potential, and not DFT, 2 runs (94 to 100 atoms): 1 to 2 s each on one shared H100.", "rev-vdW-DF2 relaxation of a slab in our DFT code, 9 runs (94 to 100 atoms): 40 to 147 s each on 16 vCPUs (AMD EPYC, Intel Xeon).", "rev-vdW-DF2 single point on a slab in our DFT code, with a search for lower electronic states, 3 runs (94 to 100 atoms): 53 to 380 s each on 16 vCPUs (AMD EPYC, Intel Xeon).", "a search for a fragment's poses with the learned potential PET-MAD (70 atoms): 199 s on 16 vCPUs (AMD EPYC).", "a search for a fragment's poses among spectators with the learned potential PET-MAD (100 atoms): 302 s on 16 vCPUs (AMD EPYC).", "r²SCAN+rVV10 single point on a slab in our DFT code, with a search for lower electronic states, 2 runs (94 to 100 atoms): 163 to 273 s each on 16 vCPUs (AMD EPYC, Intel Xeon).", "optB88-vdW single point on a slab in our DFT code, with a search for lower electronic states, 2 runs (94 to 100 atoms): 41 to 43 s each on 16 vCPUs (AMD EPYC).", "RPBE single point on a slab in our DFT code, with a search for lower electronic states, 2 runs (94 to 100 atoms): 30 to 45 s each on 16 vCPUs (AMD EPYC).", "rev-vdW-DF2 force constants of an adsorbate by finite differences in our DFT code (100 atoms): 586 s on 16 vCPUs (AMD EPYC)."]}